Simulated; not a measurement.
{"step": "AlH(CH3)2* + TaCl5* → AlH(CH3)2Cl* + TaCl4*", "face": "Al₃Ta(110)", "about": "Part of a network of reactions for the thermal atomic layer deposition of Al3Ta on itself. The slab was cut from the crystal at rev-vdW-DF2's lattice (a = 3.846, c = 8.550 Å), and is 8.1 Å thick, with its lowest 57% of atoms held and Al outermost. In rev-vdW-DF2 it had the lowest surface energy of 23 endings of 9 low-index faces that aren't polar, each in its smallest cell, at chemical potentials midway between those of the film's equilibria with its two neighbouring solids. In rev-vdW-DF2's tests of this slab with Cl, CO and an adatom, a finer k-mesh than the energies' moved an energy of adsorption by up to 0.01 eV (0.7%), a wider cell (where the site was the same) by 0.01 eV (0.6%), and more held layers by 0.04 eV (2.3%), where the percentages are of those energies' mean size.", "method": "Plane-wave PAW DFT in our DFT code. rev-vdW-DF2 made the structures and vibrations, from starts that learned potentials proposed, and r²SCAN+rVV10, optB88-vdW and RPBE are single points on those structures. optB88-vdW is close kin to rev-vdW-DF2, so their agreement shows little, and RPBE has no dispersion, so it binds large fragments too weakly. A star marks what is adsorbed. Each fragment is alone in its cell on a clean face, where a film that grows is crowded and rough. Energies are electronic, with no zero-point energy unless they say so. The slab is Al66Ta18, with its lowest 48 atoms held, in a cell of 1.40 nm² by 25 Å, with a dipole correction. Its k-mesh is 2×2 shifted for structures and 3×3 for energies, which are extrapolated from a Gaussian smearing of 0.2 eV. Each energy had a search for lower electronic states. rev-vdW-DF2's also tested for a magnet, and the other methods have spin only where it found one. Wavenumbers are with the slab held still, so by the reduced mass the stretch of a bond to one of its atoms is too low, by up to about half where that atom is much the lighter. Reactants and products are each at their lowest found, and apart, from runs that aren't among those timed here. For a metal complex that any cycle doses, a whole silane, H2, O2, O3 and N2O, that is only among the forms in which it lands from the gas. Atoms count as bonded within 1.22 times the sum of their covalent radii plus 0.1 Å, and hollows of different stacking aren't told apart.", "search": "The learned potential PET-MAD began 18 scans and 40 guesses with the bonds half made, and refined the lowest, which it also tried at 24 other places. Another learned potential climbed from 32 copies of the lowest tops. DFT tried 3 of the lowest paths, and a lower one may exist. Moves between sites and conformers are taken to be faster than the step. One calculator jumped between all these structures, which is the likely cause of any warning on its trajectory's energy.", "known_errors": ["Against 15 barriers of small molecules on Ru, Rh, Ir and NiAl, derived from measurements (three are those of functionals that match molecular beams, one of them RPBE), the mean absolute error was 0.41 eV (46% of the mean size) in rev-vdW-DF2, 0.50 (55%) in r²SCAN+rVV10, 0.35 (39%) in optB88-vdW and 0.16 (18%) in RPBE. On average rev-vdW-DF2 put the 7 from the gas 0.56 eV (77%) too low, the 5 splittings on the surface 0.29 eV (31%) too low and the 3 recombinations 0.28 eV (22%) too high. In rev-vdW-DF2, 29 differences between them of over 0.2 eV (0.87 on average) were 58% off, and 86% had the right sign. So rev-vdW-DF2 missed our pass mark (0.2 eV and 25%, with differences under 50% off and 85% right in sign). RPBE met it. Trends between faces are barely tested. No measured case had a halogen, a precursor or a large ligand, or was on Mo or a silicide.", "In all 26 whole reactions that were checked against tabulated enthalpies (of metal halides, carbonyls and RuO₄), all four methods put the way from the gaseous precursor to the film too far uphill, by a mean 1.6 to 1.9 eV a molecule (47% to 57% of the mean size). Their spread doesn't show this error, and how it's shared among the steps is unknown.", "A random 162 steps were searched again on PET-MAD alone, about three times as hard and from another seed. In rev-vdW-DF2 its top was over 0.1 eV lower (about 14% of a typical barrier) in 24, and that much higher in 11. Only 10 of the lower ones were converged saddles that lead to the products, and those were at most 0.5 eV lower.", "As a test of the program alone, VASP made r²SCAN+rVV10 single points on the same structures for 1099 steps of smaller fragments without spin. Its barriers differed from our DFT code's by a mean 0.004 eV (0.6% of their mean size), and by at most 0.03."], "outcome": "The top is a saddle that was converged on DFT's forces, with a negative curvature along its mode. DFT relaxations from its two sides gave the structures before and after it. Those could stop at 0.05 eV/Å, so either may be a shelf and no true minimum.", "top_above_the_reactants_eV": {"rev-vdW-DF2": 0.46, "r²SCAN+rVV10": 0.51, "optB88-vdW": 0.44, "RPBE": 0.64, "range": "0.20 eV, 39% of their mean size (0.07 eV without RPBE)"}, "reaction_energy_eV": {"rev-vdW-DF2": -0.79, "r²SCAN+rVV10": -0.56, "optB88-vdW": -0.91, "RPBE": -0.95, "range": "0.39 eV, 49% of their mean size (0.35 eV without RPBE)", "signs": "agree"}, "rates": {"about": "By transition-state theory, at kT/h over the highest in free energy of the top and the two sides, with no tunnelling, diffusion or count of equivalent paths. Where two fragments meet, a constant is per site, and is to be multiplied by both coverages. The adsorbate's atoms vibrate harmonically on a rigid slab, with imaginary modes and those under 50 cm⁻¹ raised to that, which understates the entropy of what is loosely bound.", "°C": [200, 300, 400], "forward": {"rev-vdW-DF2_zero_point_change_to_the_top_eV": 0.0, "rev-vdW-DF2_prefactor_over_the_top_at_300_°C_per_s": "1.4e+12", "log10_rate_constant_per_s": {"rev-vdW-DF2": [7.2, 8.1, 8.7], "r²SCAN+rVV10": [6.8, 7.7, 8.4], "optB88-vdW": [7.4, 8.2, 8.8], "RPBE": [5.4, 6.6, 7.4], "range": [2.0, 1.6, 1.4], "range_without_RPBE": [0.6, 0.5, 0.4]}}, "backward": {"rev-vdW-DF2_zero_point_change_to_the_top_eV": 0.01, "rev-vdW-DF2_prefactor_over_the_top_at_300_°C_per_s": "8.1e+10", "log10_rate_constant_per_s": {"rev-vdW-DF2": [-2.5, -0.2, 1.5], "r²SCAN+rVV10": [-0.5, 1.4, 2.8], "optB88-vdW": [-3.5, -1.0, 0.7], "RPBE": [-6.0, -3.1, -1.0], "range": [5.5, 4.5, 3.8], "range_without_RPBE": [3.0, 2.4, 2.1]}}}, "in_rev-vdW-DF2": {"apart": {"AlH(CH3)2*": "Al to 2 Al and 1 Ta; C to 1 Al; H to 1 Al", "TaCl5*": "Ta to 4 Al and 1 Ta; Cl to 1 Al (×4)", "AlH(CH3)2Cl*": "Cl to 1 Al; H to 1 Al", "TaCl4*": "Ta to 4 Al and 1 Ta; Cl to 1 Al (×4)"}, "along_the_path": {"before": {"eV_against_the_top_on_the_structures_mesh": -0.38, "parting_Ta11–Cl15_Å": 2.5, "forming_Al1–Cl15_Å": 3.46, "bonded": "Al to 2 Al and 1 Ta; C to 1 Al; H to 1 Al; Ta to 4 Al and 1 Ta; Cl to 1 Al (×4)"}, "top": {"eV_against_the_top_on_the_structures_mesh": 0.0, "parting_Ta11–Cl15_Å": 3.28, "forming_Al1–Cl15_Å": 2.67, "bonded": "Al to 2 Al and 1 Ta; C to 1 Al; H to 1 Al; Ta to 4 Al and 1 Ta; Cl to 1 Al (×4)"}, "after": {"eV_against_the_top_on_the_structures_mesh": -0.65, "parting_Ta11–Cl15_Å": 4.09, "forming_Al1–Cl15_Å": 2.36, "bonded": "Al to 2 Al and 1 Ta; C to 1 Al; H to 1 Al; Ta to 4 Al and 1 Ta; Cl to 1 Al (×5)"}}, "at_the_top": {"bonds_to_the_slab_Å": {"Al1–Al(s)": [2.68, 2.68], "Al1–Ta(s)": [2.84], "C6–Al(s)": [2.14], "H10–Al(s)": [1.67], "Ta11–Ta(s)": [2.94], "Ta11–Al(s)": [3.02, 3.09, 3.17, 3.28], "Cl12–Al(s)": [2.4], "Cl13–Al(s)": [2.27], "Cl14–Al(s)": [2.4], "Cl15–Al(s)": [2.29]}, "own_bonds_Å": {"Al1–C2": 1.98, "Al1–C6": 2.27, "Al1–H10": 1.88, "Ta11–Cl12": 2.43, "Ta11–Cl13": 2.56, "Ta11–Cl14": 2.49, "Al1–Cl15": 2.67, "Ta11–Cl16": 2.36}, "bader_charge_e": -2.81, "bader_charges_e": {"Al1": 1.64, "C2": -0.69, "C6": -0.86, "Ta11": 1.45, "Cl12": -0.7, "Cl13": -0.76, "Cl14": -0.73, "Cl15": -0.84, "Cl16": -0.54}, "work_function_eV": {"clean": 4.01, "with_it": 4.72}, "d_band_centre_of_the_bonded_atoms_when_clean_eV": 0.47, "moment_of_the_cell_μB": 0.86, "largest_move_of_a_slab_atom_Å": 0.18, "wavenumbers_cm-1": "71i 37 45 56 67 89 102 105 114 119 122 137 146 161 174 180 190 193 215 220 236 243 248 266 269 282 320 391 561 592 608 639 664 696 962 1180 1218 1368 1387 1397 1400 1570 2880 2913 2945 2984 2992 3009", "structure_Å": "Al1 0.00 0.00 1.55; C2 -1.11 -0.84 2.95; H3 -2.18 -0.64 2.76; H4 -0.96 -1.93 3.02; H5 -0.88 -0.42 3.95; C6 1.51 1.52 2.31; H7 2.53 1.21 2.54; H8 1.41 2.61 2.45; H9 0.89 1.13 3.15; H10 -1.06 1.55 1.69; Ta11 3.07 -4.77 1.83; Cl12 4.56 -6.59 2.43; Cl13 1.27 -6.51 2.31; Cl14 4.95 -3.20 2.29; Cl15 1.92 -1.72 2.21; Cl16 2.44 -4.27 4.04; Ta(s) 0.13 -0.40 -1.27; Al(s) -1.31 1.81 0.06; Al(s) 1.55 1.71 0.18; Ta(s) 2.88 -4.68 -1.11; Al(s) 4.29 -6.90 0.06; Al(s) 1.48 -2.48 0.10; Al(s) 1.47 -6.87 0.07; Al(s) 4.31 -2.54 0.08"}}, "doubts": ["Some of these results are doubtful; see the notes after them."], "notes_on_the_results": {"doubts": ["TaCl4* had the program's warning on its electronic state: unconfirmed state."]}, "run_times": ["a search for a fragment's poses with the learned potential PET-MAD (94 atoms): 1,021 s on 16 vCPUs (Intel Xeon).", "a search for a step's saddles with the learned potential PET-MAD (100 atoms): 2,781 s on 16 vCPUs (AMD EPYC).", "rev-vdW-DF2 search for a saddle and its ends in our DFT code, with the learned potential PET-MAD choosing the steps, 2 runs (100 atoms): 1,026 to 3,657 s each on 16 vCPUs (AMD EPYC, Intel Xeon).", "rev-vdW-DF2 relaxation of a slab in our DFT code (84 atoms): 35 s on 16 vCPUs (AMD EPYC).", "rev-vdW-DF2 single point on a slab in our DFT code, with a search for lower electronic states, 3 runs (84 to 100 atoms): 18 to 353 s each on 16 vCPUs (AMD EPYC, Intel Xeon).", "r²SCAN+rVV10 single point on a slab in our DFT code, with a search for lower electronic states, 2 runs (84 to 100 atoms): 126 to 956 s each on 16 vCPUs (AMD EPYC, Intel Xeon).", "optB88-vdW single point on a slab in our DFT code, with a search for lower electronic states, 2 runs (84 to 100 atoms): 29 to 500 s each on 16 vCPUs (AMD EPYC, Intel Xeon).", "RPBE single point on a slab in our DFT code, with a search for lower electronic states, 2 runs (84 to 100 atoms): 28 to 170 s each on 16 vCPUs (AMD EPYC).", "searches for saddles and their ends with a learned potential, and not DFT (100 atoms): 35 s on one shared H100.", "rev-vdW-DF2 force constants of an adsorbate by finite differences in our DFT code, 3 runs (100 atoms): 834 to 2,383 s each on 16 vCPUs (AMD EPYC, Intel Xeon)."]}